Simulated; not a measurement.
{"material": "amorphous SiO₂/largely crystalline HfO₂ with an oxide layer of 50% B and 50% Ce", "family": "dipole layers between amorphous silica and largely crystalline hafnia", "design": {"dopant": "B", "codopant": "Ce", "share": 50}, "added_cations_1e14_per_cm2": {"B": 3.63, "Ce": 3.63}, "method": "Learned potentials made this structure. NEP89 quenched the two films, and PET-MAD relaxed them, and then, with every mass set to 25 u, melted the middle of the stack at 5000 K, held it at 3200 K for 4.5 ps, cooled it to 1400 K in 9 ps and then to 100 K, and relaxed it. r²SCAN at 500 eV (PAW, Γ point, dipole correction) then relaxed it for up to 12 steps, towards 0.12 eV/Å. Atoms tagged 0 stayed where the potentials put them, and those tagged 2 moved as one body. The undoped stacks' and crystalline oxides' values were calculated beforehand in the DFT code, with the same PAW files. A threshold shift is the vacuum step of a blank, which is the same stack with a layer of HfO₂, less this stack's.", "check_against_measurements": "This method missed its check: for six elements, differences between mean shifts were 0.32 V off, where 0.25 was allowed and predicting no change gives 0.44. That supports a large change's direction, and not its size. The other quantities are unchecked. No measured shift was compared for B. No measured shift was compared for Ce.", "limits": "There is no silicon channel, gate metal or fixed charge, and the layer was put at the interface by hand. The potentials have no explicit long-range electrostatics. PET-MAD's energies favour large dipoles more than r²SCAN's do, so it probably exaggerates differences between layers. The slab's free faces can set its gap. The melt's height is fixed by an assumed volume for each oxide, which the added thickness mostly repeats.", "note": "This is one small glass. Its step scatters from glass to glass by 0.6 to 1.2 V, depending on the layer, so only the mean of many is a prediction. A state's shares are as the DFT code divides it among the atoms, and another division would give other shares.", "zero_of_the_shifts": "The blank only adds HfO₂ to HfO₂, which should shift nothing, yet its vacuum step lies 0.26 ± 0.05 V from that of the stack with no layer, for an unknown cause. So the zero of these shifts is unsure by about that much, and those from the blank were mostly more negative than the measured ones.", "threshold_shift_of_all_cells_V": {"mean": -0.518, "standard_error": 0.064, "cells": 124, "mean_from_the_stack_with_no_layer": -0.257}, "r2SCAN": {"vacuum_step_hafnia_less_silica_eV": -0.758, "slab_gap_eV": 1.584, "highest_filled_state_shares": {"O": 0.95, "Si": 0.0, "Hf": 0.04, "Ce": 0.01, "B": 0.0}, "lowest_empty_state_shares": {"O": 0.03, "Si": 0.0, "Hf": 0.0, "Ce": 0.96, "B": 0.0}, "threshold_shift_V": -0.786, "largest_force_left_eV_per_angstrom": 0.06, "dopants": {"B": {"effective_coordination_number": 2.98, "oxygen_bond_angstrom": 1.368, "share_of_its_oxygens_on_Si": 0.3, "share_of_its_oxygens_on_Hf": 0.4}, "Ce": {"effective_coordination_number": 4.92, "oxygen_bond_angstrom": 2.211, "share_of_its_oxygens_on_Si": 0.47, "share_of_its_oxygens_on_Hf": 0.47}}, "Si_O_Si_bridges": 41, "oxygens_on_one_Si": 14, "O_O_bonds": 0}, "structure_from_the_learned_potentials": {"cell_angstrom": [10.5, 10.5, 29.0], "elements": "O Si Si Si O O O Si O O O O O O O Si O O Si Si O O Si O O Si O O Si O Si O Si O Si O O O Si O O O O O Si Si O O O Si O O O O Si O O Si O O O O O Si O Si O Si Si Si O O O O O Hf O Hf O O Hf Hf Hf Hf Hf O O O Hf O O O O Hf O Hf O O O O O O O O O O O O O Hf O Hf Hf O Hf Hf O O O O Hf Hf O O O Hf O O Hf O Hf Hf Hf O O O Hf O O O O Hf O O O Ce O O O O O O O O O B Ce Ce Ce B O O B O B O", "tags": "1110101001101010110001001000111010000111111011110110101010000101001110101111211111112121212222212212122212221221222111112111222111222211221221211111111111111111111111", "positions_angstrom": [[2.61, 9.468, 14.948], [7.102, 10.243, 9.934], [2.765, 7.265, 11.386], [6.634, 8.382, 7.44], [3.938, 2.29, 11.318], [3.826, 2.789, 8.755], [8.726, 10.376, 9.737], [9.465, 2.589, 8.208], [0.504, 2.255, 7.744], [6.143, 8.212, 13.59], [1.984, 7.484, 9.941], [0.215, 10.23, 7.702], [6.679, 9.694, 11.397], [9.564, 5.928, 6.021], [6.445, 1.195, 9.716], [0.152, 10.073, 6.066], [0.16, 4.051, 12.288], [3.223, 2.162, 18.343], [8.408, 1.641, 5.771], [4.251, 2.934, 7.216], [5.741, 6.997, 7.442], [2.471, 0.577, 12.884], [5.97, 5.375, 7.363], [7.142, 5.053, 6.299], [6.755, 7.039, 11.211], [5.689, 0.572, 6.033], [8.088, 7.968, 6.897], [10.138, 7.206, 8.331], [9.792, 0.863, 10.418], [2.045, 5.943, 12.031], [5.531, 5.898, 11.162], [8.391, 1.663, 7.406], [3.5, 3.445, 10.213], [6.766, 9.087, 8.882], [2.854, 0.858, 6.079], [1.548, 0.157, 5.407], [4.211, 0.313, 5.363], [0.862, 0.795, 9.911], [0.342, 7.272, 9.799], [8.338, 10.374, 19.932], [4.459, 4.723, 10.397], [0.5, 9.226, 13.392], [1.94, 3.851, 10.361], [4.683, 4.481, 6.916], [9.896, 9.202, 12.214], [2.091, 9.576, 13.432], [9.725, 3.444, 14.368], [9.291, 2.366, 9.838], [3.076, 2.492, 6.154], [6.76, 4.82, 16.059], [0.054, 5.763, 10.352], [6.43, 4.784, 8.799], [10.31, 8.41, 10.843], [9.149, 4.119, 7.812], [6.966, 8.316, 12.224], [2.651, 0.53, 7.689], [2.711, 8.534, 12.367], [9.586, 7.378, 6.798], [9.504, 0.503, 5.373], [8.792, 3.213, 5.372], [6.974, 1.133, 5.183], [4.335, 6.989, 11.277], [6.045, 9.573, 6.528], [3.515, 1.817, 12.842], [5.433, 1.809, 7.07], [8.686, 4.574, 6.318], [7.616, 2.283, 12.139], [2.832, 8.817, 16.436], [1.071, 4.898, 11.255], [1.196, 0.878, 8.323], [4.821, 1.437, 13.711], [10.424, 8.464, 5.9], [8.363, 2.626, 20.143], [4.433, 8.414, 16.554], [1.352, 2.577, 20.116], [6.658, 9.06, 19.613], [10.132, 1.251, 22.002], [3.145, 3.799, 19.695], [3.174, 7.307, 18.801], [6.155, 4.605, 17.582], [6.549, 3.872, 19.619], [10.086, 4.078, 19.736], [10.106, 9.238, 19.699], [5.023, 1.18, 18.075], [6.632, 5.03, 23.391], [1.257, 7.882, 20.147], [4.884, 8.982, 23.755], [6.335, 4.703, 11.897], [4.884, 7.614, 22.285], [1.953, 7.472, 16.619], [3.128, 3.78, 21.805], [6.632, 6.498, 21.996], [10.136, 3.78, 21.808], [10.132, 5.029, 23.394], [3.13, 1.251, 22.0], [8.381, 1.222, 18.418], [4.879, 3.733, 23.756], [1.385, 8.979, 23.757], [8.276, 5.108, 19.41], [10.131, 6.499, 22.0], [6.634, 2.325, 18.279], [1.384, 3.732, 23.767], [1.381, 0.922, 23.817], [8.382, 0.925, 23.816], [2.577, 9.922, 17.667], [8.378, 6.177, 23.814], [6.639, 3.778, 21.808], [4.883, 0.923, 23.809], [4.898, 2.608, 20.175], [4.883, 2.364, 22.284], [6.64, 9.027, 21.802], [1.355, 1.242, 18.506], [1.382, 7.614, 22.282], [1.381, 6.176, 23.815], [8.383, 7.616, 22.283], [1.318, 6.611, 18.418], [1.219, 4.601, 14.385], [10.174, 7.814, 18.211], [10.074, 2.642, 18.307], [1.483, 10.401, 19.953], [10.132, 10.276, 23.388], [3.169, 9.083, 19.731], [4.992, 7.973, 20.236], [8.352, 5.079, 16.401], [3.134, 6.5, 22.0], [6.634, 10.279, 23.387], [10.134, 9.028, 21.801], [6.663, 7.536, 18.141], [9.902, 3.635, 16.464], [8.401, 7.855, 20.043], [1.381, 2.367, 22.291], [8.384, 2.368, 22.289], [3.131, 10.275, 23.387], [8.387, 3.734, 23.766], [10.156, 0.123, 18.13], [3.22, 4.142, 15.526], [3.131, 5.028, 23.392], [6.636, 1.25, 21.997], [9.78, 0.357, 11.957], [4.884, 6.176, 23.817], [8.386, 8.982, 23.758], [8.562, 6.672, 17.964], [3.131, 9.027, 21.8], [8.699, 2.031, 16.316], [1.405, 3.099, 16.644], [7.795, 2.059, 14.152], [1.387, 5.106, 19.893], [2.79, 4.772, 17.75], [6.812, 10.309, 17.86], [2.767, 3.151, 13.387], [4.6, 1.043, 16.108], [10.336, 5.231, 17.84], [8.54, 8.516, 12.715], [6.519, 0.349, 14.884], [4.792, 5.068, 19.641], [0.191, 4.038, 13.637], [4.756, 6.37, 17.781], [6.592, 8.523, 15.699], [6.717, 3.182, 10.416], [5.252, 0.916, 14.943], [6.625, 3.607, 15.02], [4.779, 10.312, 19.483], [2.447, 3.964, 14.414], [5.974, 6.195, 15.715], [2.471, 3.966, 16.674], [8.362, 7.809, 16.224]]}, "structure_after_r2SCAN": {"cell_angstrom": [10.5, 10.5, 29.0], "elements": "O Si Si Si O O O Si O O O O O O O Si O O Si Si O O Si O O Si O O Si O Si O Si O Si O O O Si O O O O O Si Si O O O Si O O O O Si O O Si O O O O O Si O Si O Si Si Si O O O O O Hf O Hf O O Hf Hf Hf Hf Hf O O O Hf O O O O Hf O Hf O O O O O O O O O O O O O Hf O Hf Hf O Hf Hf O O O O Hf Hf O O O Hf O O Hf O Hf Hf Hf O O O Hf O O O O Hf O O O Ce O O O O O O O O O B Ce Ce Ce B O O B O B O", "tags": "1110101001101010110001001000111010000111111011110110101010000101001110101111211111112121212222212212122212221221222111112111222111222211221221211111111111111111111111", "positions_angstrom": [[2.494, 9.261, 14.896], [7.055, 10.261, 9.923], [2.724, 7.129, 11.374], [6.634, 8.382, 7.44], [3.804, 2.119, 11.278], [3.826, 2.789, 8.755], [8.683, 10.388, 9.746], [9.465, 2.589, 8.208], [0.504, 2.255, 7.744], [6.063, 8.016, 13.444], [1.965, 7.365, 9.927], [0.215, 10.23, 7.702], [6.601, 9.681, 11.37], [9.564, 5.928, 6.021], [6.395, 1.202, 9.68], [0.152, 10.073, 6.066], [0.024, 3.92, 12.162], [3.004, 1.827, 18.2], [8.408, 1.641, 5.771], [4.251, 2.934, 7.216], [5.741, 6.997, 7.442], [2.313, 0.422, 12.847], [5.97, 5.375, 7.363], [7.142, 5.053, 6.299], [6.696, 7.023, 11.023], [5.689, 0.572, 6.033], [8.088, 7.968, 6.897], [10.138, 7.206, 8.331], [9.781, 0.84, 10.418], [1.973, 5.826, 12.027], [5.534, 5.824, 11.114], [8.391, 1.663, 7.406], [3.48, 3.347, 10.233], [6.766, 9.087, 8.882], [2.854, 0.858, 6.079], [1.548, 0.157, 5.407], [4.211, 0.313, 5.363], [0.85, 0.772, 9.908], [0.327, 7.205, 9.787], [8.162, 10.003, 19.783], [4.506, 4.559, 10.484], [0.405, 9.056, 13.352], [1.926, 3.803, 10.323], [4.683, 4.481, 6.916], [9.836, 9.126, 12.152], [1.989, 9.416, 13.389], [9.561, 3.158, 14.202], [9.302, 2.352, 9.833], [3.076, 2.492, 6.154], [6.587, 4.511, 15.914], [0.002, 5.697, 10.32], [6.43, 4.784, 8.799], [10.289, 8.367, 10.788], [9.149, 4.119, 7.812], [6.892, 8.247, 12.101], [2.651, 0.53, 7.689], [2.662, 8.402, 12.34], [9.586, 7.378, 6.798], [9.504, 0.503, 5.373], [8.792, 3.213, 5.372], [6.974, 1.133, 5.183], [4.288, 6.849, 11.248], [6.045, 9.573, 6.528], [3.353, 1.663, 12.789], [5.433, 1.809, 7.07], [8.686, 4.574, 6.318], [7.564, 2.142, 12.058], [2.672, 8.494, 16.329], [1.003, 4.801, 11.214], [1.196, 0.878, 8.323], [4.64, 1.29, 13.683], [10.424, 8.464, 5.9], [8.202, 2.24, 19.981], [4.265, 8.08, 16.45], [1.147, 2.213, 19.962], [6.468, 8.703, 19.471], [9.947, 0.86, 21.84], [2.955, 3.446, 19.545], [2.983, 7.001, 18.607], [5.988, 4.275, 17.439], [6.391, 3.516, 19.466], [9.926, 3.706, 19.584], [9.925, 8.871, 19.552], [4.844, 0.872, 18.031], [6.447, 4.639, 23.228], [1.086, 7.513, 19.989], [4.698, 8.591, 23.593], [6.435, 4.71, 11.871], [4.698, 7.223, 22.122], [1.749, 7.174, 16.45], [2.943, 3.389, 21.642], [6.447, 6.107, 21.834], [9.95, 3.388, 21.645], [9.946, 4.638, 23.231], [2.945, 0.859, 21.837], [8.205, 0.861, 18.279], [4.694, 3.342, 23.593], [1.2, 8.588, 23.594], [8.105, 4.726, 19.256], [9.946, 6.107, 21.838], [6.486, 1.994, 18.112], [1.199, 3.341, 23.605], [1.196, 0.53, 23.655], [8.197, 0.534, 23.654], [2.409, 9.581, 17.571], [8.193, 5.786, 23.652], [6.454, 3.386, 21.645], [4.698, 0.532, 23.647], [4.732, 2.196, 19.975], [4.698, 1.973, 22.121], [6.454, 8.636, 21.639], [1.17, 0.866, 18.371], [1.196, 7.222, 22.12], [1.196, 5.784, 23.652], [8.198, 7.225, 22.12], [1.145, 6.27, 18.25], [0.996, 4.419, 14.29], [10.002, 7.461, 18.064], [9.906, 2.288, 18.122], [1.281, 10.044, 19.826], [9.947, 9.885, 23.225], [2.98, 8.734, 19.59], [4.81, 7.571, 20.05], [8.183, 4.729, 16.263], [2.949, 6.108, 21.838], [6.449, 9.888, 23.224], [9.949, 8.637, 21.638], [6.504, 7.203, 18.01], [9.758, 3.325, 16.311], [8.227, 7.476, 19.885], [1.196, 1.975, 22.129], [8.199, 1.977, 22.127], [2.946, 9.884, 23.224], [8.202, 3.342, 23.604], [9.973, -0.241, 17.981], [3.036, 3.999, 15.381], [2.946, 4.637, 23.229], [6.451, 0.859, 21.834], [9.772, 0.291, 11.946], [4.699, 5.784, 23.655], [8.2, 8.591, 23.595], [8.387, 6.332, 17.823], [2.946, 8.636, 21.637], [8.55, 1.694, 16.134], [1.26, 2.851, 16.46], [7.654, 1.728, 14.07], [1.214, 4.746, 19.741], [2.64, 4.468, 17.636], [6.614, 9.972, 17.738], [2.561, 3.0, 13.265], [4.433, 0.783, 16.051], [10.166, 4.888, 17.693], [8.458, 8.456, 12.606], [6.305, 0.071, 14.77], [4.623, 4.677, 19.523], [0.004, 3.834, 13.51], [4.616, 6.044, 17.708], [6.412, 8.23, 15.589], [6.8, 3.18, 10.403], [5.069, 0.692, 14.88], [6.452, 3.3, 14.874], [4.607, 9.946, 19.385], [2.24, 3.814, 14.289], [5.824, 5.901, 15.588], [2.312, 3.724, 16.524], [8.181, 7.468, 16.098]]}, "run_times": ["melt and quench of 2 cells with the learned potential PET-MAD, 64 runs (166 atoms): 3,548 to 6,232 s each on 4 vCPUs (AMD EPYC, Intel Xeon).", "r²SCAN relaxation, 127 runs (166 atoms): 503 to 9,206 s each on 16 vCPUs (AMD EPYC, Intel Xeon).", "HSE06 single point, 4 runs (166 atoms): 653 to 1,732 s each on 16 vCPUs (AMD EPYC, Intel Xeon)."]}